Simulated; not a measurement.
{"formula": "Lu6NpO12", "space_group": "R-3", "property": "relaxed structure and formation energy", "method": {"name": "r²SCAN", "program": "dft", "known_error": "On compounds of Pa to Cm in our tests, with or without rVV10, it missed over 50 measured formation enthalpies by 0.07 to 0.08 eV per atom and 147 volumes by 2.2% on average."}, "notes": ["A learned potential took the relaxation's first steps, and DFT finished it. No distortion of lower symmetry was looked for, except any that an order of spins or orbitals brings, so the crystal may be unstable against one.", "The values with spin–orbit coupling rest on a further run, with no atom moved and the spins started along c. All the others leave it out. With Pa to Cm we haven't tested the coupling's effect on the formation energy against measurement, and it can differ much between functionals and between programs.", "The hull is built from a list of measured and predicted phases of these elements, in the same method. Most of those were relaxed by a learned potential and then loosely by DFT, which in a few left the potential's cell as it was.", "In our tests the cohesive energies of Th to Cm missed by up to 1 eV per atom.", "A label such as O1 counts that element's sites, in the structure's order.", "The formation energy is relative to hcp Lu (ferromagnetic in r²SCAN, unlike the real metal; the moments lower that metal by about 25 meV per Lu atom), α-Np and O₂ molecules.", "Our list of phases has no other structure of this formula, so none was compared.", "A partly filled 5f shell has several states in r²SCAN, and a calculation can end in one that is up to 0.1 eV per atom above the lowest, with another gap and another ranking of the magnetic orders.", "The moments on neptunium are the spins alone, without the orbital moment, which opposes the spin and is usually as large or larger. The real moments on neptunium, and their order, may be quite different, or they may vanish.", "Neptunium has no stable isotope, so this crystal is radioactive.", "With spin–orbit coupling a gap in r²SCAN is usually too narrow, so it needn't be nearer the real one than the gap without.", "r²SCAN can choose the wrong magnetic order, or give one to a crystal that really has none."], "caution": "Some of these results are doubtful; see the notes after them.", "values": {"formation_energy_eV_per_atom": -3.747, "energy_above_hull_meV_per_atom": 0, "cohesive_energy_eV_per_atom": 7.14, "band_gap_eV": 2.23, "gap_is_direct": true, "least_direct_gap_eV": 2.23, "density_g_per_cm3": 9.75, "volume_Å3_per_atom": 13.26, "magnetic_order": "ferromagnetic", "kind_of_order_is_decided_in_this_method": false, "net_moment_μB_per_formula_unit": 1.0, "formation_energy_with_spin_orbit_eV_per_atom": -3.759, "band_gap_with_spin_orbit_eV": 1.87, "dimensions_of_bonding": 3, "is_polar": false, "nearest_neighbours_Å": {"Np–O": 2.07, "Lu–O": 2.16}, "neighbours": {"Lu": "7 O (6 at 2.16 to 2.30 and 1 at 2.73 Å)", "Np": "6 O at 2.07 Å [NpO₆ octahedron, angles 84 to 96°]", "O1": "4 Lu at 2.16 to 2.26 Å", "O2": "1 Np at 2.07 Å and 3 Lu (2 at 2.30 and 1 at 2.73 Å)"}, "shortest_distances_of_other_pairs_Å": {"Lu–Lu": 3.44, "Lu–Np": 3.63}, "lowest_mixture_of_other_formulas": [{"formula": "Lu2O3", "space_group": "Ia-3", "share_of_atoms": 0.526, "formation_energy_eV_per_atom": -3.86, "structure_is_from": "the Materials Project"}, {"formula": "Lu2NpO6", "space_group": "P4_2/mnm", "share_of_atoms": 0.474, "formation_energy_eV_per_atom": -3.533, "structure_is_by_analogy": true}], "energy_above_that_mixture_meV_per_atom": -42}, "structure": {"cell": {"a": 9.752, "c": 9.177}, "sites": [["Lu", "18f", 0.0358, 0.2503, 0.6401], ["Np", "3a", 0, 0, 0], ["O", "18f", 0.0286, 0.2186, 0.3963], ["O", "18f", 0.0328, 0.1958, 0.8841]], "relaxed_in": "r²SCAN", "before_relaxation": {"source": "a guess, made by putting other elements into another crystal's structure, and relaxing or resizing it with learned potentials", "space_group": "R-3", "cell": {"a": 9.686, "c": 9.103}, "sites": [["Lu", "18f", 0.0344, 0.2489, 0.6395], ["Np", "3a", 0, 0, 0], ["O", "18f", 0.028, 0.2183, 0.3961], ["O", "18f", 0.0305, 0.1953, 0.8832]]}}, "notes_on_the_results": {"notes": ["The lowest orders that were compared lie within 1 meV per magnetic atom of each other, so in this method the crystal would order only below about 10 K, if at all, unless other pairs of spins couple more strongly.", "Through its 7 O, Lu shares edges with 8 Lu and 1 Np, and corners with 2 Lu and 1 Np. Through its 6 O, Np shares edges with 6 Lu, and corners with 6 Lu.", "The relaxed crystal is itself among the listed phases, one built by analogy with a form of Lu₆UO₁₂.", "The magnetic order is undecided, since the lowest states are too close to rank with confidence.", "The band gap is direct, at a point near k = (0.47, −0.07, 0.13). Both edges of the gap belong to the majority spin. The valence bands are as high at Γ, to within 0.01 eV. The conduction bands are as low at the zone-boundary point k = (0.5, 0.5, 0), to within 0.01 eV. r²SCAN puts the filled 5f levels of neptunium too high and the empty ones too low, so the real gap may be much wider than r²SCAN's, as it was by 1.5 to 2 eV in our tests of three dioxides. Here k is in the reciprocal axes of the conventional cell."]}, "run_times": {"relaxation_and_ground_state": ["The learned potential PET-OMat, first guess at the structure, which DFT may not use (19 atoms): 7 s on 4 vCPUs (Intel Xeon).", "r²SCAN single point, 6 runs: from 18 s (19 atoms, 3×3×3 k-mesh, light settings) to 97 s (38 atoms, 16 k-points, spin-polarised, light settings) on 4 vCPUs (Intel Xeon), summing to 5.9 min.", "r²SCAN single point, 8 runs (spin-polarised): from 39 s to 2.1 min (both of those: 38 atoms, 16 k-points, light settings) on 16 vCPUs (Intel Xeon), summing to 9.1 min.", "r²SCAN relaxation (19 atoms, 54 k-points, spin-polarised, 8 steps): 1.8 min on 16 vCPUs (Intel Xeon).", "r²SCAN single point with band energies, 2 runs (19 atoms, 160 k-points, spin-polarised): 29 s (bands at 63 k-points) and 72 s (bands at 49 k-points) on 16 vCPUs.", "r²SCAN single point with band energies (19 atoms, 3×3×3 k-mesh, bands at 16 k-points, spin-polarised): 86 s on 4 vCPUs (Intel Xeon).", "r²SCAN+SOC single point with band energies, 2 runs (19 atoms, 3×3×3 k-mesh): 2.6 min (bands at 16 k-points) and 18 min (with a search for the band edges over many further k-points) on 16 vCPUs (Intel Xeon).", "Together these used 9.3 vCPU-hours."]}}